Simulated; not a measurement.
{"formula": "CrMn4Co10Ge5", "space_group": "R-3m", "property": "plasma frequency and Fermi velocity", "method": {"name": "r²SCAN", "program": "The DFT code and BoltzTraP2 26.3.1", "known_error": "In our tests on 28 metals, its plasma frequencies missed the measured ones by 13% in the median and were mostly too high, most of all in the magnets Fe and FeSn, at 1.7 and 2.6 times the measured."}, "notes": ["BoltzTraP2 interpolated the bands from 4807 irreducible k-points. The sums over the Fermi surface are at 300 K, without spin–orbit coupling. The plasma frequency is Drude's, unscreened. All electrons are taken to have one mean free path λ, which isn't calculated. Correlations that make electrons heavier are left out.", "These are the figures of the magnetic order that is given, and can change much with that order.", "The remaining notes are on the crystal's structure and ground state.", "r²SCAN can give a metal moments that are too large, or that the real one lacks, and can choose the wrong order."], "structure": {"cell": {"a": 4.021, "c": 49.243}, "sites": [["Cr", "3a", 0, 0, 0], ["Mn", "6c", 0, 0, 0.2], ["Mn", "6c", 0, 0, 0.4], ["Co", "6c", 0, 0, 0.0499], ["Co", "6c", 0, 0, 0.15], ["Co", "6c", 0, 0, 0.2501], ["Co", "6c", 0, 0, 0.3499], ["Co", "6c", 0, 0, 0.4499], ["Ge", "3b", 0, 0, 0.5], ["Ge", "6c", 0, 0, 0.1001], ["Ge", "6c", 0, 0, 0.3002]], "relaxed_in": "r²SCAN", "starting_structure": "a calculated one from the Materials Project"}, "values": {"plasma_frequency_eV": 3.13, "rms_fermi_velocity_1e5_m_per_s": 3.86, "resistivity_times_mean_free_path_1e-16_ohm_m2": 21.2, "lowest_plasma_frequency_eV": 2.34, "highest_plasma_frequency_eV": 3.46, "resistivity_times_mean_free_path_along_best_axis_1e-16_ohm_m2": 17.2, "resistivity_times_mean_free_path_along_worst_axis_1e-16_ohm_m2": 38.9, "spin_polarisation_of_current_percent": 95}, "ground_state": {"method": "r²SCAN", "program": "dft", "energy_above_hull_meV_per_atom": 0, "magnetic_order": "ferromagnetic"}, "notes_on_the_results": {"notes": ["The plasma frequency is 3.46 eV in the ab plane and 2.34 along c, with a root mean square of 3.13.", "The resistivity times λ is 17.2 × 10⁻¹⁶ Ω m² in the ab plane and 38.9 along c, with a harmonic mean of 21.2.", "The mean plasma frequency is 3.09 eV for the majority spin and 0.52 eV for the minority spin, which add in squares. In these sums the two spins have 0.26 and 0.03 states per eV and atom, with root-mean-square velocities of 4.00 and 2.06 × 10⁵ m/s. With one relaxation time, the current's spin polarisation is 95%, in favour of the majority spin."]}, "run_times": {"this_property": ["r²SCAN single point with band energies, 43 runs (20 atoms, 1,250 k-points, spin-polarised): from 50 s (bands at 111 k-points) to 5.6 min (bands at 253 k-points) on 16 vCPUs, summing to 1.9 h.", "BoltzTraP2, band interpolation and Boltzmann transport, 5 runs (20 atoms, 20 bands): from 7 s (40 irreducible k-points) to 29 s (1,633 irreducible k-points) on 4 vCPUs (AMD EPYC), summing to 62 s.", "BoltzTraP2, band interpolation and Boltzmann transport (20 atoms, 20 bands, 4,807 irreducible k-points): 97 s on 32 vCPUs (AMD EPYC).", "Together these used 31 vCPU-hours."]}}